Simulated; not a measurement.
{"material": "Pmc2₁ ScAlN₂(010) on Fm-3m Ir(100)", "what": "A dielectric film's permittivity, and the inverse capacitance of its ideal interface, calculated in r²SCAN+rVV10", "check_against_measurements": "The interface capacitance from this method failed its check against measurements, so it is only an ideal, abrupt interface's and shouldn't be taken for a real device's. On six measured capacitors it did worse than guessing, being about 60 m²/F too low for two of amorphous Al₂O₃, for which sapphire stood in, and from 7 too low to 9 too high for the others. The permittivities were far better than guessing, but also missed the bars that were set beforehand: the static one through a few crystals with soft modes, and the electronic one narrowly.", "cell": {"method": "Both lattices are from r²SCAN+rVV10 in VASP, and the electrode is strained to fit the film. This is the pair's smallest fit, whose faces needn't be those that would grow. The learned potential PET-MAD, with D3's dispersion, relaxed 32 placings and chose the endings and how the two lie. r²SCAN+rVV10 in our DFT code then relaxed the stack to 0.01 eV/Å, within any symmetry that it nearly had, and with the electrode's last 3 Å held where that potential left it. The DFT runs have no spin. It wasn't searched for unstable modes, and nothing tests whether the two would react.", "film": {"bulk_lattice_lengths_A": [3.322, 5.916, 4.934], "atoms": 128, "thickness_between_outer_atoms_A": 21.7, "plane_at_the_interface_before_relaxing": "4 N and 4 Sc"}, "electrode": {"bulk_lattice_lengths_A": [3.833, 3.833, 3.833], "atoms": 45, "thickness_between_outer_atoms_A": 7.7, "plane_at_the_interface_before_relaxing": "9 Ir", "strain_in_the_plane": "+2.8% and −3.5%"}, "shortest_distance_across": "2.12 Å, from the electrode's Ir to the film's N"}, "warnings": ["The film is one ordered cell that stands in for an alloy, and its face is named on that cell's axes."], "definitions": "The permittivity is along the film's normal. For a film of thickness t, 1/C per area is t/(ε ε₀) plus this one interface's inverse capacitance, and a capacitor's other interface adds its own. t counts from where the film would begin if all its atoms had the density of its middle, and each Å by which that plane is moved into the film adds 11.29/ε m²/F. A negative value only means that the film acts thinner than t. The added oxide thickness is the same quantity in Å of SiO₂. The electrode's imperfect screening is included. A small part of that, the Fermi level's rise within its bands, was worked out from its levels outside the program. Here t counts from 1.00 Å above the electrode's highest atom. Our DFT code's own output counts t from the input's dielectric_boundary, midway between the two sides, and lacks that small part, so it prints another value.", "with_relaxed_ions": {"method": "r²SCAN+rVV10, on 4×4 k-points with 0.15 eV of Gaussian smearing. A charged sheet over the film draws in 3×10¹² electrons per cm², and the values come from a straight line through the potential's change in the film. The ions relax in its field, at 0 K, with the film free along its normal and in shear but clamped in its plane. Constant forces cancel those that the first relaxation left.", "program": "Our DFT code (PAW, 500 eV)", "known_error": "The permittivity was a median of 4% from measurements at room temperature, on 39 crystals, but four of the five measured above 30 came out 18 to 110% too high. The inverse capacitance failed its check, and in trials on about 40 stacks a thicker film, a tighter relaxation or an electrode's finer k-mesh moved it by up to 0.8 m²/F, but for one that then fell into another structure.", "warnings": ["Some of these results are doubtful; see the notes after them."], "errors_from_the_lines_bend_and_any_leak_alone": {"permittivity": 0.2, "inverse_capacitance_m2_per_F": 0.2}, "static_permittivity": 9.86, "inverse_interface_capacitance_m2_per_F": -0.6, "added_oxide_thickness_A": -0.2, "notes_on_the_results": {"warnings": ["The gate stack's results may be inaccurate because the permittivity varies by 1.6% near the middle of the film. Use a thicker film of one material."]}}, "with_frozen_ions": {"method": "r²SCAN+rVV10, on 4×4 k-points with 0.15 eV of Gaussian smearing. A charged sheet over the film draws in 3×10¹² electrons per cm², and the values come from a straight line through the potential's change in the film. The ions are frozen.", "program": "Our DFT code (PAW, 500 eV)", "known_error": "The permittivity was 5% too high on average, against 36 measured crystals. This inverse capacitance wasn't compared with measurements. A k-mesh twice as fine moved it by up to 0.3 m²/F on ten electrodes. VASP repeated it within 0.5 on five of the six stacks that had a value in both codes.", "errors_from_the_lines_bend_and_any_leak_alone": {"permittivity": 0.05, "inverse_capacitance_m2_per_F": 0.2}, "electronic_permittivity": 5.24, "inverse_interface_capacitance_m2_per_F": -1.2, "added_oxide_thickness_A": -0.4}, "bulk_crystal": {"method": "The dielectric response of the film's bulk crystal in r²SCAN+rVV10, along the film's normal, at 0 K and in a fixed cell", "program": "our DFT code", "known_error": "Against measurements, the electronic value was 5% too high on average (41 crystals). The static one was a median of 5% off (43), but up to 60% too high where a mode is soft, and over three times too high in rutile.", "pressure_at_this_lattice_GPa": -0.7, "static_permittivity": 9.84, "electronic_permittivity": 5.24}, "structure": {"about": "As relaxed above. The first 128 atoms are the film's.", "cell_in_the_plane_A": [[6.643, 4.934], [-6.643, 4.934]], "symbols": "Sc N Al N N Al N Sc Sc N Al N N Al N Sc Sc N Al N N Al N Sc Sc N Al N N Al N Sc Sc N Al N N Al N Sc Sc N Al N N Al N Sc Sc N Al N N Al N Sc Sc N Al N N Al N Sc Sc N Al N N Al N Sc Sc N Al N N Al N Sc Sc N Al N N Al N Sc Sc N Al N N Al N Sc Sc N Al N N Al N Sc Sc N Al N N Al N Sc Sc N Al N N Al N Sc Sc N Al N N Al N Sc Ir Ir Ir Ir Ir Ir Ir Ir Ir Ir Ir Ir Ir Ir Ir Ir Ir Ir Ir Ir Ir Ir Ir Ir Ir Ir Ir Ir Ir Ir Ir Ir Ir Ir Ir Ir Ir Ir Ir Ir Ir Ir Ir Ir Ir", "positions_A": "-3.32 4.93 37.22; 3.33 2.89 37.17; -1.66 7.38 36.34; -1.66 5.46 36.20; -1.66 7.92 34.53; 4.99 4.86 34.41; -3.32 5.27 33.50; 3.33 2.49 33.45; -3.32 4.96 31.38; 3.33 2.81 31.33; -1.65 7.34 30.41; -1.65 5.45 30.29; -1.65 7.92 28.63; 4.99 4.87 28.52; -3.32 5.27 27.59; 3.33 2.49 27.55; -3.31 4.96 25.48; 3.33 2.80 25.44; -1.65 7.33 24.51; -1.65 5.45 24.39; -1.66 7.92 22.74; 4.99 4.87 22.61; -3.31 5.27 21.68; 3.33 2.50 21.65; -3.29 4.95 19.57; 3.34 2.81 19.54; -1.64 7.31 18.64; -1.63 5.43 18.44; -1.63 7.93 16.92; 4.97 4.84 16.75; -3.24 5.44 15.78; 3.33 2.67 15.78; 0.00 9.86 37.22; 0.00 2.89 37.17; 1.67 2.45 36.34; -4.98 5.46 36.20; 1.67 2.99 34.53; 1.67 4.86 34.41; 0.00 0.34 33.50; 0.00 2.49 33.45; 0.01 0.03 31.38; 0.01 2.81 31.33; 1.67 2.40 30.41; -4.98 5.45 30.29; 1.67 2.99 28.63; 1.67 4.87 28.52; 0.01 0.34 27.59; 0.01 2.49 27.55; 0.01 0.03 25.48; 0.01 2.80 25.43; 1.67 2.40 24.51; -4.97 5.45 24.39; 1.67 2.99 22.74; 1.67 4.86 22.62; 0.01 0.33 21.68; 0.01 2.49 21.66; -6.63 4.96 19.57; 0.01 2.81 19.56; 1.66 2.40 18.64; -4.96 5.45 18.50; 1.59 2.95 16.88; 1.58 4.80 16.65; 0.03 0.22 15.84; -0.03 2.36 15.77; 0.00 4.93 37.22; 0.00 7.82 37.17; 1.67 7.38 36.34; 1.67 5.46 36.20; 1.67 7.92 34.53; -4.98 4.86 34.41; 0.00 5.27 33.50; 0.00 7.43 33.45; 0.01 4.96 31.38; 0.01 7.74 31.33; 1.67 7.34 30.41; 1.67 5.45 30.29; 1.67 7.92 28.63; -4.98 4.87 28.52; 0.01 5.27 27.59; 0.01 7.43 27.55; 0.01 4.96 25.48; 0.01 7.74 25.43; 1.67 7.33 24.51; 1.67 5.45 24.39; 1.67 7.92 22.74; -4.97 4.87 22.61; 0.01 5.27 21.69; 0.01 7.42 21.66; 0.01 4.96 19.56; 0.01 7.73 19.56; 1.67 7.34 18.63; 1.65 5.46 18.42; 1.73 7.98 16.90; -4.86 4.92 16.70; 0.03 5.25 15.50; 0.05 7.78 15.78; 3.33 4.93 37.22; -3.32 2.89 37.17; -1.66 2.45 36.34; 4.99 5.46 36.20; -1.66 2.99 34.53; -1.66 4.86 34.41; 3.33 5.27 33.50; -3.32 2.49 33.45; 3.33 4.96 31.38; -3.32 2.81 31.33; -1.65 2.40 30.41; 4.99 5.45 30.29; -1.65 2.99 28.63; -1.65 4.87 28.52; 3.33 5.27 27.59; -3.32 2.49 27.55; 3.33 4.96 25.48; -3.31 2.80 25.44; -1.65 2.40 24.51; 4.99 5.45 24.39; -1.65 2.99 22.74; -1.65 4.87 22.62; 3.33 5.26 21.68; -3.31 2.49 21.66; 3.31 4.97 19.55; -3.32 2.79 19.56; -1.65 2.44 18.62; 4.98 5.49 18.48; -1.66 3.02 16.85; -1.63 4.90 16.60; 3.28 5.10 15.82; 3.31 7.29 15.81; -2.88 5.73 6.00; -4.72 5.46 7.83; -2.88 5.73 9.79; -4.74 5.47 11.74; -2.96 5.70 13.70; -4.35 3.54 6.00; 0.44 8.20 7.83; -4.34 3.53 9.78; 0.44 8.18 11.72; -4.34 3.50 13.49; 0.82 6.28 6.00; -1.03 6.01 7.83; 0.80 6.29 9.78; -1.07 6.02 11.74; 0.78 6.30 13.65; 1.55 2.44 6.00; -0.29 2.17 7.83; 1.55 2.45 9.76; -0.28 2.19 11.69; 1.56 2.45 13.49; 0.08 0.25 6.00; 4.87 4.91 7.83; 0.08 0.25 9.78; 4.89 4.91 11.74; 0.07 0.23 13.71; -1.40 7.93 6.00; 3.40 2.72 7.83; -1.40 7.92 9.77; 3.39 2.72 11.69; -1.43 7.92 13.49; -0.66 4.09 6.00; -2.51 3.82 7.83; -0.65 4.08 9.78; -2.48 3.83 11.72; -0.62 4.07 13.67; -2.14 1.90 6.00; 2.66 6.56 7.83; -2.15 1.91 9.78; 2.62 6.55 11.73; -2.12 1.93 13.45; 3.03 4.64 6.00; 1.18 4.36 7.83; 3.03 4.64 9.79; 1.21 4.36 11.73; 3.09 4.68 13.71"}, "run_times": ["structure search with the learned potential PET-MAD and D3 (173 atoms): 278 s on 16 vCPUs (Intel Xeon).", "r²SCAN+rVV10 relaxation of the stack in our DFT code (173 atoms): 473 s on 32 vCPUs (AMD EPYC).", "r²SCAN+rVV10 gating of the stack with frozen ions in our DFT code (173 atoms): 725 s on 32 vCPUs (AMD EPYC).", "r²SCAN+rVV10 gating of the stack with relaxed ions in our DFT code (173 atoms): 3,525 s on 60 vCPUs (Intel Xeon).", "r²SCAN+rVV10 dielectric response of the bulk crystal in our DFT code (8 atoms): 21 s on 16 vCPUs (AMD EPYC)."]}